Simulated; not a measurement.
{"material": "amorphous Hf₅₈Zr₃₄Ti₈ oxide", "family": "amorphous high-κ oxides", "design": {"base": "Hf", "second": "Zr", "second_percent": 34, "third": "Ti", "third_percent": 8, "fourth": null, "fourth_percent": 0, "nitrogen": 0}, "nominal_atomic_percent": {"Hf": 19.33, "O": 66.67, "Ti": 2.67, "Zr": 11.33}, "method": "One cell of this glass, which learned potentials quenched from the melt and DFT then relaxed. One cell's values scatter about the glass's. Springs kept the hot anions from pairing. So fast a quench leaves more disorder than a real glass has, and the composition may really crystallise or unmix. VASP then calculated the cells in r²SCAN+rVV10 at one k-point, without spin. A cell counts as relaxed if no force is over 0.15 eV/Å. A learned potential proposes how the ions follow a strain or a field, and directions in which it slides are pinned. That can leave one cell's modulus a fifth too high. The moduli are Voigt's averages, an upper bound. Neighbours are counted within 1.32 times the cation's usual distance to its three nearest anions, and their means are over the cations. The mean bond length averages each kind of bond's median. The formation energy is from the elements' crystals and molecules, whose runs had their own cutoff and k-meshes, with no correction. The electrons' responses are plain r²SCAN's. The spectrum is of independent electrons on a finer mesh, with the empty bands raised by HSE06's shift. Tauc's line is fitted where α is 30,000 to 200,000 per cm, and no gap is given where it ends well below the cells' lowest transitions. The index is at 633 nm, from ε∞ in a finite field, with that spectrum's dispersion.", "check_against_measurements": {"summary": "Against measurements on dense films and bulk glasses of oxides and oxynitrides, this method's mean error, and its root-mean-square error in a change, were: density 1% low and 5% (45 cases); Young's modulus 18% low and 21% (29 cases); index 1% high and 3% (34 cases); dielectric constant κ 3% low and 37% (76 cases); Tauc gap 13% low and 23% (31 cases, and 1 with no value). Over amorphous materials of all sorts, they were 1% high and 2% for 50 bond lengths, and 1% high and 13% for 53 coordination numbers. No formation energy or thermal conductivity was compared.", "properties": {"density": {"bar": "met", "least_change_taken_as_resolved": "12%"}, "Young's modulus": {"bar": "missed, with an error in a change of 21% (23% among films), against a bar of 11% and 64% for predicting no change", "least_change_taken_as_resolved": "26%"}, "refractive index": {"bar": "missed, with an error in a change of 4.1% among films, against a bar of 3.5% and 19% for predicting no change", "least_change_taken_as_resolved": "7%"}, "dielectric constant κ": {"bar": "missed, with an error in a change of 37% (45% among films), against a bar of 15% and 90% for predicting no change", "least_change_taken_as_resolved": "57%"}, "Tauc gap": {"bar": "missed, with an error in a change of 23%, against a bar of 9% and 39% for predicting no change", "least_change_taken_as_resolved": "26%"}, "mean bond length": {"bar": "missed, with an error in a change of 2.7% among films, against a bar of 2% and 22% for predicting no change", "least_change_taken_as_resolved": "4%"}, "mean coordination number": {"bar": "missed, with an error in a change of 13% (15% among films), against a bar of 10% and 69% for predicting no change", "least_change_taken_as_resolved": "17%"}}}, "known_limit": "In the comparison with measurements, five of nine films with much La or Zr had a calculated κ of 1.6 to 1.8 times the measured one, though two of LaLuO₃ had a third too little. So a rise in κ that comes from adding either may not be real.", "atoms_in_the_cell": {"Hf": 20, "O": 68, "Ti": 2, "Zr": 12}, "density_g_per_cm3": 7.353, "youngs_modulus_gpa": 137.704, "mean_coordination": 6.147, "mean_bond_length_angstrom": 2.094, "formation_energy_ev_per_atom": -3.658, "static_dielectric_constant": 18.2, "refractive_index": 2.099, "tauc_gap_ev": 4.335, "bulk_modulus_gpa": 128.002, "shear_modulus_gpa": 52.133, "electronic_dielectric_constant": 4.265, "hse06_gap_between_levels_at_gamma_ev": 4.556, "failures": [], "structure_from_the_learned_potential": {"cubic_cell_side_angstrom": 10.999, "positions_angstrom": {"Hf": [[5.132, 4.242, 5.72], [5.22, 1.974, 10.468], [2.385, 10.439, 9.498], [0.493, 8.327, 4.297], [7.246, 8.151, 1.088], [8.41, 8.142, 4.58], [7.98, 2.536, 3.613], [2.428, 1.027, 1.296], [10.339, 9.631, 7.482], [9.919, 10.625, 1.91], [3.063, 6.325, 3.344], [0.726, 1.775, 3.734], [1.533, 4.918, 6.049], [0.962, 1.544, 7.404], [4.523, 5.469, 0.424], [6.546, 4.132, 8.643], [2.874, 4.371, 8.952], [10.685, 5.127, 3.443], [5.714, 9.518, 9.464], [6.277, 5.545, 3.042]], "O": [[0.853, 0.128, 2.431], [4.449, 0.282, 9.534], [6.656, 1.285, 2.75], [9.549, 0.489, 0.126], [3.423, 6.986, 1.259], [2.118, 8.305, 3.105], [5.852, 3.894, 10.728], [1.94, 3.318, 7.323], [0.615, 8.917, 6.124], [2.058, 1.261, 10.363], [1.513, 5.305, 2.447], [4.468, 1.389, 1.251], [6.755, 0.71, 10.941], [5.592, 9.325, 0.576], [1.23, 8.791, 9.978], [8.612, 3.468, 10.044], [8.756, 0.036, 8.036], [7.781, 1.427, 5.254], [3.426, 5.096, 5.026], [7.03, 5.839, 9.736], [8.983, 4.234, 4.494], [3.904, 6.047, 9.623], [3.068, 4.051, 0.044], [1.261, 6.409, 4.674], [6.58, 5.651, 5.042], [5.896, 3.347, 4.007], [2.413, 5.914, 7.576], [0.56, 10.852, 8.467], [9.773, 8.129, 8.598], [7.789, 9.969, 1.9], [9.85, 9.405, 3.681], [6.947, 3.662, 6.576], [2.767, 0.491, 7.577], [7.538, 8.584, 10.039], [6.102, 10.646, 7.81], [10.129, 4.635, 1.557], [6.706, 2.079, 8.821], [10.849, 8.931, 1.187], [3.836, 8.835, 9.052], [4.822, 7.315, 3.662], [10.633, 4.957, 6.761], [8.957, 9.545, 6.047], [4.844, 10.472, 3.042], [9.689, 5.844, 9.851], [4.338, 2.909, 8.717], [5.123, 5.246, 7.535], [6.72, 9.185, 5.09], [1.158, 2.634, 1.73], [9.692, 1.541, 3.065], [4.307, 2.444, 5.894], [3.812, 8.294, 6.126], [7.585, 4.231, 2.177], [2.795, 10.119, 0.579], [0.947, 6.559, 0.248], [8.351, 6.946, 6.289], [9.971, 6.908, 3.979], [6.058, 7.903, 8.071], [6.314, 6.29, 1.072], [0.467, 1.07, 5.603], [0.704, 3.689, 4.484], [2.824, 1.546, 3.499], [4.435, 4.975, 2.454], [10.255, 2.263, 8.368], [5.133, 0.163, 5.546], [0.935, 4.27, 9.623], [8.886, 7.036, 0.812], [8.29, 5.063, 7.862], [7.382, 7.376, 3.048]], "Ti": [[6.125, 10.912, 1.598], [8.129, 5.048, 5.955]], "Zr": [[8.234, 5.073, 0.374], [4.091, 7.223, 7.787], [8.633, 1.348, 9.598], [1.055, 4.384, 0.709], [1.979, 8.339, 0.958], [4.78, 1.472, 3.971], [7.433, 10.828, 6.291], [7.912, 7.135, 8.453], [4.62, 1.103, 7.456], [4.82, 9.083, 4.602], [10.475, 7.649, 10.547], [10.16, 4.299, 8.594]]}}, "structure_relaxed_by_dft": {"cubic_cell_side_angstrom": 10.972, "positions_angstrom": {"Hf": [[5.126, 4.244, 5.709], [5.172, 1.973, 10.45], [2.381, 10.427, 9.476], [0.504, 8.317, 4.268], [7.222, 8.13, 1.091], [8.398, 8.132, 4.568], [7.974, 2.543, 3.592], [2.425, 1.021, 1.315], [10.308, 9.61, 7.461], [9.899, 10.591, 1.916], [3.055, 6.299, 3.337], [0.72, 1.767, 3.733], [1.516, 4.908, 6.024], [0.964, 1.538, 7.392], [4.51, 5.439, 0.427], [6.527, 4.109, 8.625], [2.858, 4.365, 8.919], [10.649, 5.121, 3.418], [5.694, 9.484, 9.442], [6.257, 5.548, 3.044]], "O": [[0.865, 0.11, 2.442], [4.449, 0.271, 9.515], [6.654, 1.277, 2.757], [9.523, 0.466, 0.118], [3.431, 6.964, 1.265], [2.156, 8.297, 3.113], [5.852, 3.88, 10.71], [1.944, 3.314, 7.285], [0.605, 8.887, 6.101], [2.072, 1.287, 10.343], [1.512, 5.289, 2.434], [4.461, 1.403, 1.276], [6.739, 0.736, 10.922], [5.58, 9.311, 0.583], [1.225, 8.773, 9.966], [8.541, 3.453, 9.971], [8.731, 0.029, 8.01], [7.782, 1.453, 5.242], [3.408, 5.078, 5.021], [6.999, 5.825, 9.712], [8.968, 4.229, 4.463], [3.885, 6.034, 9.606], [3.067, 4.021, 0.034], [1.247, 6.399, 4.652], [6.58, 5.642, 5.044], [5.899, 3.354, 3.995], [2.375, 5.913, 7.558], [0.562, 10.824, 8.452], [9.747, 8.115, 8.584], [7.785, 9.949, 1.889], [9.821, 9.396, 3.676], [6.941, 3.661, 6.571], [2.772, 0.509, 7.574], [7.512, 8.566, 10.011], [6.091, 10.588, 7.79], [10.099, 4.612, 1.534], [6.634, 2.039, 8.762], [10.841, 8.882, 1.219], [3.805, 8.818, 9.035], [4.83, 7.274, 3.658], [10.572, 4.943, 6.723], [8.927, 9.525, 6.028], [4.831, 10.455, 3.029], [9.666, 5.822, 9.827], [4.314, 2.905, 8.705], [5.082, 5.219, 7.527], [6.699, 9.161, 5.056], [1.147, 2.618, 1.741], [9.678, 1.531, 3.04], [4.318, 2.44, 5.877], [3.785, 8.264, 6.101], [7.571, 4.226, 2.172], [2.796, 10.109, 0.576], [0.972, 6.525, 0.241], [8.35, 6.935, 6.273], [9.946, 6.901, 3.952], [6.03, 7.872, 8.053], [6.298, 6.269, 1.068], [0.461, 1.05, 5.6], [0.698, 3.684, 4.46], [2.814, 1.544, 3.505], [4.419, 4.943, 2.449], [10.225, 2.249, 8.342], [5.141, 0.162, 5.53], [0.922, 4.249, 9.589], [8.86, 7.02, 0.807], [8.262, 5.066, 7.85], [7.366, 7.365, 3.035]], "Ti": [[6.118, 10.893, 1.6], [8.144, 5.044, 5.948]], "Zr": [[8.198, 5.058, 0.37], [4.057, 7.205, 7.777], [8.588, 1.33, 9.577], [1.053, 4.355, 0.701], [1.991, 8.321, 0.958], [4.778, 1.486, 3.953], [7.406, 10.809, 6.261], [7.892, 7.125, 8.431], [4.639, 1.108, 7.446], [4.789, 9.059, 4.577], [10.465, 7.612, 10.522], [10.115, 4.276, 8.564]]}}, "run_times": ["melt and quench on the learned potential PET-MAD-S 1.6 (with VASP's single points, to correct its pressure), 6 runs (99 to 102 atoms): 7,155 to 9,277 s each on 4 vCPUs (AMD EPYC).", "r²SCAN+rVV10 relaxation in VASP, 6 runs (99 to 102 atoms): 517 to 2,470 s each on 16 vCPUs (AMD EPYC).", "r²SCAN response to a field in VASP, 4 runs (99 to 102 atoms): 1,044 to 2,633 s each on 16 vCPUs (AMD EPYC, Intel Xeon).", "r²SCAN+rVV10 force constants in VASP, 4 runs (99 to 102 atoms): 600 to 1,123 s each on 16 vCPUs (Intel Xeon).", "r²SCAN+rVV10 elastic constants in VASP, 6 runs (99 to 102 atoms): 1,184 to 1,765 s each on 16 vCPUs (AMD EPYC, Intel Xeon).", "HSE06 levels in VASP, 4 runs (99 to 102 atoms): 249 to 367 s each on 16 vCPUs (AMD EPYC, Intel Xeon).", "r²SCAN optical spectrum in VASP, 4 runs (99 to 102 atoms): 760 to 1,084 s each on 16 vCPUs (AMD EPYC, Intel Xeon)."]}